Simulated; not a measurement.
{"formula": "Li(XeF2)3(AsF6)", "space_group": "P2_1", "property": "electric field gradients and quadrupole couplings", "method": {"name": "r²SCAN+rVV10", "program": "dft", "known_error": "In our tests on 74 crystals, 83 quadrupole couplings of various elements lay typically 10% from the measured ones, and within 25% four times in five, though small ones can be far off."}, "notes": ["The gradients are for atoms at rest. Vzz is the tensor's principal value of largest size. A coupling is the size of eQVzz/h, for the isotope's tabulated quadrupole moment Q (Stone, IAEA, INDC(NDS)-0833, 2021). A site's number counts its element's sites in the structure's order.", "Spin–orbit coupling is left out, which can move the gradients at and beside Xe. In our tests it moved some heavy elements' by next to nothing, and Bi's in Bi₂Se₃ by over half.", "The remaining notes are on the crystal's structure and ground state.", "The gap of a halide in r²SCAN+rVV10 is typically 25 to 35% too narrow, by our tests.", "With spin–orbit coupling a gap in r²SCAN+rVV10 is usually too narrow, so it needn't be nearer the real one than the gap without."], "caution": "Some of these results are doubtful; see the notes after them.", "structure": {"cell": {"a": 6.75, "b": 12.984, "c": 6.723, "beta": 94.02}, "sites": [["Li", "2a", 0.1826, 0.0042, 0.2771], ["As", "2a", 0.299, 0.7413, 0.1916], ["Xe", "2a", 0.189, 0.0116, 0.777], ["Xe", "2a", 0.2229, 0.2713, 0.3067], ["Xe", "2a", 0.315, 0.5114, 0.7247], ["F", "2a", 0.0419, 0.7426, 0.1896], ["F", "2a", 0.0717, 0.4733, 0.8653], ["F", "2a", 0.0767, 0.1377, 0.3633], ["F", "2a", 0.0932, 0.9437, 0.5174], ["F", "2a", 0.2825, 0.7427, 0.9323], ["F", "2a", 0.2777, 0.0755, 0.0407], ["F", "2a", 0.2984, 0.8781, 0.1855], ["F", "2a", 0.302, 0.6079, 0.1932], ["F", "2a", 0.3163, 0.7455, 0.4499], ["F", "2a", 0.3617, 0.4027, 0.2582], ["F", "2a", 0.4384, 0.047, 0.414], ["F", "2a", 0.4433, 0.2454, 0.8068]], "relaxed_in": "r²SCAN+rVV10", "starting_structure": "a measured one from the Crystallography Open Database"}, "values": {"sites": {"Li": {"Vzz_1e21_V_per_m2": -0.034, "asymmetry": 0.91, "isotope": "7Li", "quadrupole_coupling_size_MHz": 0.033, "highest_NQR_line_MHz": 0.019}, "As": {"Vzz_1e21_V_per_m2": 3.02, "asymmetry": 0.08, "Vzz_axis": "along b (towards a neighbouring F)", "isotope": "75As", "quadrupole_coupling_size_MHz": 22.7, "highest_NQR_line_MHz": 11.4}, "Xe1": {"Vzz_1e21_V_per_m2": 254, "asymmetry": 0.01, "isotope": "131Xe", "quadrupole_coupling_size_MHz": 701, "highest_NQR_line_MHz": 351}, "Xe2": {"Vzz_1e21_V_per_m2": 245, "asymmetry": 0.0, "isotope": "131Xe", "quadrupole_coupling_size_MHz": 674, "highest_NQR_line_MHz": 337}, "Xe3": {"Vzz_1e21_V_per_m2": 254, "asymmetry": 0.01, "isotope": "131Xe", "quadrupole_coupling_size_MHz": 699, "highest_NQR_line_MHz": 350}, "F1": {"Vzz_1e21_V_per_m2": 19.9, "asymmetry": 0.02}, "F2": {"Vzz_1e21_V_per_m2": 22.9, "asymmetry": 0.09}, "F3": {"Vzz_1e21_V_per_m2": 21.0, "asymmetry": 0.05}, "F4": {"Vzz_1e21_V_per_m2": 22.3, "asymmetry": 0.1}, "F5": {"Vzz_1e21_V_per_m2": 19.7, "asymmetry": 0.01}, "F6": {"Vzz_1e21_V_per_m2": 22.8, "asymmetry": 0.06}, "F7": {"Vzz_1e21_V_per_m2": 18.1, "asymmetry": 0.01}, "F8": {"Vzz_1e21_V_per_m2": 19.3, "asymmetry": 0.02}, "F9": {"Vzz_1e21_V_per_m2": 20.0, "asymmetry": 0.03}, "F10": {"Vzz_1e21_V_per_m2": 25.7, "asymmetry": 0.02}, "F11": {"Vzz_1e21_V_per_m2": 22.6, "asymmetry": 0.06}, "F12": {"Vzz_1e21_V_per_m2": 19.7, "asymmetry": 0.03}}}, "ground_state": {"method": "r²SCAN+rVV10", "program": "dft", "energy_above_hull_meV_per_atom": 12, "magnetic_order": "none"}, "notes_on_the_results": {"notes": ["Among the atoms of As, Vzz lies along 2 different directions.", "By Löwdin's projections, As's p orbital along the axis of Vzz holds 0.56 electrons, and the two across it 0.56 each on average. These counts move charge from anions to cations, so they compare only between sites with like neighbours, and to about 0.03 electron. In our tests an imbalance of under 0.2 electron followed the gradient poorly.", "Where the asymmetry is near 1, Vzz's sign and axis say little.", "The remaining notes are on the crystal's structure and ground state.", "Its volume ends 6% smaller than in the measured structure from which it began. The calculation leaves out thermal and zero-point expansion."]}, "run_times": {"this_property": ["r²SCAN+rVV10 single point with electric field gradients (34 atoms, 64 k-points): 47 s on 16 vCPUs (AMD EPYC).", "r²SCAN+rVV10 single point (34 atoms, 64 k-points): 51 s on 16 vCPUs (AMD EPYC).", "Together these used 26 vCPU-minutes."]}}